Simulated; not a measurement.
{"title": "Si (second layer) + Ge (top layer) → Si (top layer) + Ge (second layer), on Si(001)-2×1, with its top layer of Ge", "sort": "direct exchange between the top two layers", "process": "epitaxy on Si from the vapour, or its doping, pretreatment or contamination", "equation": "Si (second layer) + Ge (top layer) → Si (top layer) + Ge (second layer)", "surface": "Si(001)-2×1, with its top layer of Ge: rows of dimers, eight to a cell. It is clean.", "series": [{"series": "direct exchange between the top two layers, as the dopant changes (crystal: Si; face: (001)-2×1; cover: none; top layers: with its top layer of Ge)", "what_changes": "the dopant", "here": "Si"}], "method": {"slab": "The slab has 7 atomic layers, and was built at the bulk's r²SCAN+rVV10 lattice constants. Its lowest two layers are held, as is the underside's ending of H. The top's reconstruction and cover were chosen, and weren't tested against others. For this record DFT relaxed all but the 64 held atoms of the slab's 144 (Ge₁₆Si₉₆H₃₂), in a periodic cell of 15.37 by 15.37 Å at 90° (2.36 nm²) that is 22.5 Å high.", "dft": "Plane-wave PAW DFT in our DFT code, with a cutoff of 510 eV (around which the plane waves fade out), the single k-point (0.25, 0.25), Gaussian smearing of 0.02 eV and a dipole correction. Structures were converged on r²SCAN+rVV10's own forces, to 0.03 eV/Å unless a doubt says otherwise, by our optimiser, in which a learned potential only chooses the next point. Each energy is then a single point with a search for lower electronic states, magnetic ones included. The values in HSE06-D3(BJ), rev-vdW-DF2 and RPBE are such single points on r²SCAN+rVV10's structures, and not those methods' own minima or saddles. RPBE has no dispersion term, so can put a state that dispersion binds, as it does a large adsorbed molecule, far too high.", "search": "Paths were searched with the potential PET-MAD (PET-MAD-S 1.6, learned from r²SCAN without spin), with D3(BJ) added. It relaxed 32 chains of images to 2 given ends, and found 32 paths, repeats included. 4 of the lowest paths were then tried in DFT. The record gives one that runs downhill from the gas if there is one, and otherwise the lowest, preferring those without side reactions. Each saddle has a negative curvature in DFT, and was followed down on both sides. A lower path, or another reaction altogether, may exist.", "zero_point_terms": "They are harmonic, from the vibrations of 7 atoms at and around the reacting bonds, with all the others held. Each is for r²SCAN+rVV10's own states, and needn't suit a method whose value is between others.", "warnings": "The optimiser's points go through the program's interface for dynamics, which can warn of a trajectory's energy whenever the search jumps to an unrelated structure. A real change of electronic state at a given structure shows against its single point, and is then listed as a doubt."}, "known_errors": ["This sort of step hasn't been checked against measurements. Where 17 of our saddles' energies from the gas were set against experiments, mostly for small molecules on silicon and metals, r²SCAN+rVV10 was off by 0.38 eV on average (70% of their mean size), and too low in 16. On the same structures the error was 0.30 eV (55%) in rev-vdW-DF2, 0.28 eV (51%) in RPBE.", "In 94 random steps of this kind, a second search with two to four times the tries found a path more than 0.1 eV lower, or one with no barrier, in 6, where barriers averaged 1.0 eV. Six slower ones hadn't ended, and neither search can find a mechanism that wasn't among its routes.", "On our structures, mostly of non-metals, VASP's single points repeated 133 of r²SCAN+rVV10's barriers to 0.008 eV on average (1% of their mean size), and 159 reaction energies to 0.012 eV (1%). A finer k-mesh moved such values by under 0.01 eV on average (under 1%), and by 0.17 eV at most.", "Energies are electronic ones, extrapolated to no smearing, with no zero-point, thermal or entropy terms and no spin–orbit coupling. They hold for this slab and coverage, and the slab's size wasn't varied for this case."], "doubts": ["Some of these results are doubtful; see the notes after them."], "reacting_bonds": {"site_and_mechanism": "the two bonded atoms swap places directly, with no adatom or vacancy to help"}, "outcome": "4 saddles were found on the path.", "values": [{"quantity": "barrier", "definition": "The energy of saddle 2 less that of the surface before the step. It's the path's largest rise from a minimum to a later saddle. In HSE06-D3(BJ) and rev-vdW-DF2, another of the path's saddles or minima gives a larger value, which is the one given.", "eV": {"r²SCAN+rVV10": 1.8, "HSE06-D3(BJ)": 1.91, "rev-vdW-DF2": 1.45, "RPBE": 1.45}, "agreement": "The slab's 3 methods with dispersion span 0.46 eV, or 26% of r²SCAN+rVV10's value.", "zero_point_term_to_add_eV": {"r²SCAN+rVV10": -0.04}}, {"quantity": "reverse barrier", "definition": "The energy of saddle 2 less that of the path's end. It's the largest such rise on the way back from the path's end. In HSE06-D3(BJ) and rev-vdW-DF2, another of the path's saddles or minima gives a larger value, which is the one given.", "eV": {"r²SCAN+rVV10": 1.46, "HSE06-D3(BJ)": 1.58, "rev-vdW-DF2": 1.07, "RPBE": 1.06}, "agreement": "The slab's 3 methods with dispersion span 0.51 eV, or 35% of r²SCAN+rVV10's value.", "zero_point_term_to_add_eV": {"r²SCAN+rVV10": -0.04}}, {"quantity": "reaction energy", "definition": "The energy of the path's end less that of the surface before the step. It's negative where the step releases energy. The product is the minimum in which this path ends, and may not be the lowest.", "eV": {"r²SCAN+rVV10": 0.34, "HSE06-D3(BJ)": 0.33, "rev-vdW-DF2": 0.37, "RPBE": 0.39}, "agreement": "The slab's 3 methods with dispersion agree on the sign, and span 0.04 eV, or 12% of r²SCAN+rVV10's value. RPBE, without dispersion, has the same sign as r²SCAN+rVV10.", "zero_point_term_to_add_eV": {"r²SCAN+rVV10": 0.0}}, {"quantity": "reaction energy to the lowest product found", "definition": "The same equation's energy, to the lowest product of a separate search over sites and conformers, which was built by rule and relaxed by DFT. No path to that product was calculated. This case's series take this value. In it Si23 is bonded to Si27, Ge11 and Ge12; Ge11 is bonded to Si23, Si38, Si39 and Ge7.", "eV": {"r²SCAN+rVV10": 0.19, "HSE06-D3(BJ)": 0.18, "rev-vdW-DF2": 0.2, "RPBE": 0.21}, "agreement": "The slab's 3 methods with dispersion agree on the sign, and span 0.02 eV, or 11% of r²SCAN+rVV10's value. RPBE, without dispersion, has the same sign as r²SCAN+rVV10."}], "rate_constants": {"about": "log₁₀ of rates in s⁻¹ over one saddle at one site, by harmonic transition-state theory. Each takes its method's energies, and r²SCAN+rVV10's quantum vibrations of the atoms that the zero-point terms cover, with those under 50 cm⁻¹ raised to that. The spread is that of the methods with dispersion. It isn't the whole error, since tunnelling, other paths, anharmonic motion and the other atoms' entropy are left out. None is given where a barrier is too low for the theory, or from a molecule that the method binds by under 3kT. They haven't been checked against measurements, and aren't rates of growth or etching.", "tables": [{"of": "From the surface before the step over saddle 2. In HSE06-D3(BJ) another saddle or minimum gives a larger rise, so there the step is probably slower.", "rates": [{"celsius": 400, "log10_per_second": {"r²SCAN+rVV10": 0.2, "HSE06-D3(BJ)": 0.2, "rev-vdW-DF2": 3.0, "RPBE": 2.9}, "spread_in_decades": 2.8}, {"celsius": 600, "log10_per_second": {"r²SCAN+rVV10": 3.3, "HSE06-D3(BJ)": 3.3, "rev-vdW-DF2": 5.4, "RPBE": 5.3}, "spread_in_decades": 2.1}, {"celsius": 800, "log10_per_second": {"r²SCAN+rVV10": 5.3, "HSE06-D3(BJ)": 5.2, "rev-vdW-DF2": 7.0, "RPBE": 6.9}, "spread_in_decades": 1.8}, {"celsius": 1000, "log10_per_second": {"r²SCAN+rVV10": 6.6, "HSE06-D3(BJ)": 6.6, "rev-vdW-DF2": 8.0, "RPBE": 8.0}, "spread_in_decades": 1.4}]}, {"of": "Backwards from the path's end over saddle 2. In HSE06-D3(BJ) another saddle or minimum gives a larger rise, so there the step is probably slower.", "rates": [{"celsius": 400, "log10_per_second": {"r²SCAN+rVV10": 2.8, "HSE06-D3(BJ)": 2.6, "rev-vdW-DF2": 5.8, "RPBE": 5.8}, "spread_in_decades": 3.2}, {"celsius": 600, "log10_per_second": {"r²SCAN+rVV10": 5.3, "HSE06-D3(BJ)": 5.2, "rev-vdW-DF2": 7.6, "RPBE": 7.6}, "spread_in_decades": 2.4}, {"celsius": 800, "log10_per_second": {"r²SCAN+rVV10": 6.9, "HSE06-D3(BJ)": 6.8, "rev-vdW-DF2": 8.7, "RPBE": 8.7}, "spread_in_decades": 1.9}, {"celsius": 1000, "log10_per_second": {"r²SCAN+rVV10": 7.9, "HSE06-D3(BJ)": 7.8, "rev-vdW-DF2": 9.5, "RPBE": 9.5}, "spread_in_decades": 1.7}]}]}, "notes": ["HSE06-D3(BJ)'s values are less sure, since the program warned of saddle 1 (dispersion reference change)."], "states": {"about": "All of these are r²SCAN+rVV10's, unless a key names another method. An atom's number is its place in the cell, and a bonded neighbour is any atom within about 1.3 times the sum of the covalent radii, which at a saddle can be a mere contact. Energies count from the surface before the step, with any arriving gas far away. An imaginary wavenumber is from DFT's curvature along a direction that the optimiser's model gave, so its size is a lower limit. Bader's charges are left out where their basins were doubtful, and on a slab with covalent bonds between like atoms, where their signs can mislead. Löwdin's are on another scale, and are too positive by the electrons that their orbitals miss, as their mean shows. Atoms' moments are Hirshfeld's. A slab's gap and edges are those of the whole thin slab at its k-points, surface states and underside included, so they aren't the material's own. Those points omit Γ, so they can overstate even the slab's gap, and serve only to compare states. The dipole is the whole cell's, and is positive where its positive end is on top.", "in_order": [{"state": "the surface before the step", "is": "a minimum", "energy_eV": 0.0, "bonded_neighbours_Å": {"Si23": "Ge11 2.37, Ge7 2.45, Si38 2.37, Si39 2.38", "Ge7": "Si19 2.45, Si23 2.45, Ge8 2.52"}, "loewdin_charges_e": {"Si23": 0.06, "Ge7": -0.15, "mean of all atoms": 0.04}, "gap_eV": {"r²SCAN+rVV10": 0.88, "HSE06-D3(BJ)": 1.3}, "band_edges_from_the_vacuum_eV": {"r²SCAN+rVV10": {"highest_filled": -5.35, "lowest_empty": -4.47}, "HSE06-D3(BJ)": {"highest_filled": -5.51, "lowest_empty": -4.21}}, "dipole_e_Å": -0.07}, {"state": "the path's start", "is": "a minimum", "energy_eV": 0.0}, {"state": "saddle 1", "is": "a saddle", "energy_eV": 1.78, "imaginary_wavenumber_per_cm": 105, "bonded_neighbours_Å": {"Si23": "Si39 2.34, Si38 2.35, Ge7 2.40, Ge11 2.63", "Ge7": "Si23 2.40, Ge8 2.61, Ge11 2.74"}, "loewdin_charges_e": {"Si23": 0.1, "Ge7": 0.03, "mean of all atoms": 0.04}, "moments_muB": {"cell": 0.0, "Ge11": -0.26, "Si19": 0.23}, "gap_eV": {"r²SCAN+rVV10": 0.42, "HSE06-D3(BJ)": 0.68}, "dipole_e_Å": -0.08, "other_bonds_since_the_reactants": "Ge7–Ge11 formed, and Ge7–Si19 parted"}, {"state": "intermediate 1", "is": "a minimum", "energy_eV": 1.32, "other_bonds_since_the_reactants": "Ge7–Ge11 and Si19–Si23 formed, and Ge7–Si19 and Ge11–Si23 parted"}, {"state": "saddle 2", "is": "a saddle", "energy_eV": 1.8, "imaginary_wavenumber_per_cm": 66, "bonded_neighbours_Å": {"Si23": "Ge7 2.38, Si39 2.40, Si19 2.48, Si38 2.52", "Ge7": "Si23 2.38, Ge11 2.47"}, "loewdin_charges_e": {"Si23": 0.08, "Ge7": 0.09, "mean of all atoms": 0.04}, "gap_eV": {"r²SCAN+rVV10": 0.65, "HSE06-D3(BJ)": 1.0}, "dipole_e_Å": -0.02, "other_bonds_since_the_reactants": "Ge7–Ge11 and Si19–Si23 formed, and Ge7–Ge8, Ge7–Si19 and Ge11–Si23 parted"}, {"state": "intermediate 2", "is": "a minimum", "energy_eV": 1.3, "other_bonds_since_the_reactants": "Ge7–Ge11, Ge7–Si38, Ge8–Si23 and Si19–Si23 formed, and Ge7–Ge8, Ge7–Si19, Ge11–Si23 and Si23–Si38 parted"}, {"state": "saddle 3", "is": "a saddle", "energy_eV": 1.42, "imaginary_wavenumber_per_cm": 139, "bonded_neighbours_Å": {"Si23": "Si19 2.35, Si39 2.53, Ge8 2.36, Ge7 2.37", "Ge7": "Si23 2.37, Si38 2.47, Ge11 2.43"}, "loewdin_charges_e": {"Si23": 0.13, "Ge7": -0.11, "mean of all atoms": 0.04}, "moments_muB": {"cell": 0.0, "Ge8": 0.23, "Ge7": -0.15}, "gap_eV": {"r²SCAN+rVV10": 0.31, "HSE06-D3(BJ)": 0.55}, "dipole_e_Å": -0.06, "other_bonds_since_the_reactants": "Ge7–Ge11, Ge7–Si38, Ge8–Si23 and Si19–Si23 formed, and Ge7–Ge8, Ge7–Si19, Ge11–Si23 and Si23–Si38 parted"}, {"state": "intermediate 3", "is": "a minimum", "energy_eV": 0.48, "other_bonds_since_the_reactants": "Ge7–Ge11, Ge7–Si38, Ge7–Si39, Ge8–Si23 and Si19–Si23 formed, and Ge7–Ge8, Ge7–Si19, Ge11–Si23, Si23–Si38 and Si23–Si39 parted"}, {"state": "saddle 4", "is": "a saddle", "energy_eV": 0.6, "imaginary_wavenumber_per_cm": 146, "bonded_neighbours_Å": {"Si23": "Si19 2.31, Ge8 2.34, Ge7 2.35", "Ge7": "Si23 2.35, Si38 2.41, Si39 2.46, Ge11 2.41"}, "loewdin_charges_e": {"Si23": 0.14, "Ge7": -0.08, "mean of all atoms": 0.04}, "moments_muB": {"cell": 0.0, "Ge8": 0.32, "Si23": -0.31}, "gap_eV": {"r²SCAN+rVV10": 0.47, "HSE06-D3(BJ)": 0.76}, "dipole_e_Å": -0.08, "other_bonds_since_the_reactants": "Ge7–Ge11, Ge7–Si38, Ge7–Si39, Ge8–Si23 and Si19–Si23 formed, and Ge7–Ge8, Ge7–Si19, Ge11–Si23, Si23–Si38 and Si23–Si39 parted"}, {"state": "the path's end", "is": "a minimum", "energy_eV": 0.34, "bonded_neighbours_Å": {"Si23": "Si19 2.37, Ge8 2.41, Ge7 2.42", "Ge7": "Si38 2.41, Si23 2.42, Si39 2.44, Ge11 2.42"}, "loewdin_charges_e": {"Si23": -0.08, "Ge7": -0.04, "mean of all atoms": 0.04}, "gap_eV": {"r²SCAN+rVV10": 0.83, "HSE06-D3(BJ)": 1.21}, "dipole_e_Å": -0.09, "other_bonds_since_the_reactants": "Ge7–Ge11, Ge7–Si38, Ge7–Si39, Ge8–Si23 and Si19–Si23 formed, and Ge7–Ge8, Ge7–Si19, Ge11–Si23, Si23–Si38 and Si23–Si39 parted"}]}, "structures": {"about": "Positions in Å of the reacting groups and the atoms that hold them, with the vacuum along +z. The slab is periodic in its plane, so two bonded atoms may be printed a cell apart. The minima and saddles are r²SCAN+rVV10's.", "the path's start": "Ge7 8.21 3.84 15.41; Ge8 10.60 3.85 14.60; Ge11 8.62 7.68 14.60; Si19 7.76 2.05 13.79; Si23 7.76 5.63 13.79; Si38 5.77 5.76 12.51; Si39 9.61 5.76 12.30", "saddle 1": "Ge7 8.33 4.88 15.89; Ge8 10.53 4.06 14.75; Ge11 8.70 7.47 15.04; Si19 7.71 2.06 13.73; Si23 7.77 5.45 13.63; Si38 5.72 5.74 12.49; Si39 9.64 5.74 12.27", "saddle 2": "Ge7 6.79 6.02 15.54; Ge8 10.49 3.95 14.87; Ge11 8.51 7.65 14.82; Si19 7.69 2.34 13.60; Si23 7.84 4.81 13.77; Si38 5.81 5.70 12.56; Si39 9.63 5.64 12.41", "saddle 3": "Ge7 6.98 5.98 14.69; Ge8 10.81 3.95 14.77; Ge11 8.63 7.75 14.63; Si19 7.75 2.10 13.63; Si23 8.53 4.24 14.21; Si38 5.71 5.84 12.57; Si39 9.72 5.55 12.41", "saddle 4": "Ge7 7.72 5.77 13.81; Ge8 11.00 3.84 15.02; Ge11 8.73 7.77 14.69; Si19 7.76 1.91 13.76; Si23 8.69 3.81 14.70; Si38 5.71 5.77 12.49; Si39 9.66 5.79 12.30", "the path's end": "Ge7 7.74 5.63 13.82; Ge8 10.58 3.83 14.58; Ge11 8.64 7.71 14.65; Si19 7.78 2.04 13.80; Si23 8.28 3.80 15.31; Si38 5.73 5.77 12.50; Si39 9.63 5.78 12.29"}, "notes_on_the_results": {"doubts": ["The program warned of the lowest product in HSE06-D3(BJ) (dispersion reference change)."]}, "run_times": ["r²SCAN+rVV10 relaxation in our DFT code, with the learned potential PET-MAD choosing the steps, 6 runs (144 atoms): 42 to 79 s each on 16 vCPUs (AMD EPYC).", "r²SCAN+rVV10 single point in our DFT code, with a search for lower electronic states, 24 runs (144 atoms): 78 to 679 s each on 16 vCPUs (AMD EPYC, Intel Xeon).", "search for the step's paths with the learned potential PET-MAD and D3(BJ) (144 atoms): 3,213 s on 16 vCPUs (Intel Xeon).", "r²SCAN+rVV10 search for saddles and their ends in our DFT code, with the learned potential PET-MAD choosing the steps, 2 runs (144 atoms): 2,197 to 7,736 s each on 16 vCPUs (AMD EPYC).", "rev-vdW-DF2 single point in our DFT code, with a search for lower electronic states, 2 runs (144 atoms): 78 to 89 s each on 16 vCPUs (AMD EPYC).", "RPBE single point in our DFT code, with a search for lower electronic states, 2 runs (144 atoms): 75 to 77 s each on 16 vCPUs (AMD EPYC).", "HSE06-D3(BJ) single point in our DFT code, with a search for lower electronic states, 2 runs (144 atoms): 19 to 20 s each on one H200.", "rev-vdW-DF2 single points on 5 structures in our DFT code, with a search for lower electronic states (144 atoms): 671 s on 16 vCPUs (AMD EPYC).", "RPBE single points on 5 structures in our DFT code, with a search for lower electronic states (144 atoms): 613 s on 16 vCPUs (AMD EPYC).", "HSE06-D3(BJ) single points on 5 structures in our DFT code, with a search for lower electronic states (144 atoms): 124 s on one H200.", "r²SCAN+rVV10 force constants by finite differences in our DFT code, 6 runs (144 atoms): 544 to 2,932 s each on 16 vCPUs (AMD EPYC)."]}